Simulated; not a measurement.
{"formula": "LaIn", "space_group": "Cmcm", "property": "relaxed structure and formation energy", "method": {"name": "r²SCAN", "program": "dft", "known_error": "On alloys and other crystals with few anions or none in our tests, it missed measured formation enthalpies by 0.05 eV per atom and volumes by 1.5% on average. Its competing phases and elements may have used any of our builds. Put on one zero, their energies agreed within 0.13 meV per atom in nine of ten, but about one magnetic run in fifty ended in another state."}, "notes": ["A learned potential took the relaxation's first steps, and DFT finished it. No distortion of lower symmetry was looked for, except any that an order of spins or orbitals brings, so the crystal may be unstable against one.", "The hull is built from a list of measured and predicted phases of these elements, in the same method. Most of those were relaxed by a learned potential and then loosely by DFT, which in a few left the potential's cell as it was.", "The states at the Fermi level are averaged over about 0.1 eV.", "The formation energy is relative to double hcp La and tetragonal In."], "caution": "Some of these results are doubtful; see the notes after them.", "values": {"formation_energy_eV_per_atom": -0.637, "energy_above_hull_meV_per_atom": 23, "cohesive_energy_eV_per_atom": 3.8, "band_gap_eV": 0.0, "states_at_fermi_level_per_eV_per_atom": 0.86, "unenhanced_sommerfeld_coefficient_mJ_per_K2_per_mol_of_atoms": 2.04, "density_g_per_cm3": 6.32, "volume_Å3_per_atom": 33.32, "magnetic_order": "none", "dimensions_of_bonding": 3, "is_polar": false, "nearest_neighbours_Å": {"In–In": 2.95, "La–In": 3.41}, "neighbours": {"La": "7 In (4 at 3.41, 1 at 3.43 and 2 at 3.52 Å) and 2 La at 3.97 Å", "In": "2 In at 2.95 Å (102° apart) and 7 La (4 at 3.41, 1 at 3.43 and 2 at 3.52 Å)"}, "lowest_mixture_of_other_formulas": [{"formula": "La16In13", "space_group": "P-62m", "share_of_atoms": 0.707, "formation_energy_eV_per_atom": -0.595, "structure_is_by_analogy": true}, {"formula": "La3In5", "space_group": "Cmcm", "share_of_atoms": 0.293, "formation_energy_eV_per_atom": -0.686, "structure_is_by_analogy": true}], "energy_above_that_mixture_meV_per_atom": -15}, "structure": {"cell": {"a": 4.861, "b": 11.966, "c": 4.582}, "sites": [["La", "4c", 0, 0.1353, 0.25], ["In", "4c", 0, 0.4223, 0.25]], "relaxed_in": "r²SCAN", "before_relaxation": {"source": "a guess, made by putting other elements into another crystal's structure, and relaxing or resizing it with learned potentials", "space_group": "Cmcm", "cell": {"a": 4.701, "b": 11.836, "c": 4.564}, "sites": [["La", "4c", 0, 0.14, 0.25], ["In", "4c", 0, 0.4223, 0.25]]}}, "notes_on_the_results": {"notes": ["The crystal lies 23 meV per atom above another structure of this formula, one from our own calculations in space group I4/mmm. That structure has a formation energy of −0.660 eV per atom and 30.5 Å³ per atom, and is listed with 8 atoms in its primitive cell. On its own mesh of k-points, that structure's gap is zero in r²SCAN.", "Another structure of this formula, one from the Materials Project in space group Pm-3m, lies 4 meV per atom below the crystal, which counts as a tie, and its volume is about 7% smaller.", "The relaxed crystal is itself among the listed phases, one built by analogy with a form of LaGa.", "No lower state came from starting with parallel or opposed spins."]}, "run_times": {"relaxation_and_ground_state": ["The learned potential PET-MAD, first guess at the structure, which DFT may not use (4 atoms): 8 s on 4 vCPUs (AMD EPYC).", "r²SCAN single point, 10 runs: from 9 s (4 atoms, 256 k-points, light settings) to 26 s (8 atoms, 128 k-points, spin-polarised, light settings) on 4 vCPUs (Intel Xeon), summing to 3.1 min.", "r²SCAN single point (8 atoms, 128 k-points, spin-polarised, light settings): 15 s on 16 vCPUs (Intel Xeon).", "r²SCAN relaxation (4 atoms, 288 k-points, 6 steps): 27 s on 4 vCPUs (Intel Xeon).", "r²SCAN relaxation (4 atoms, 1,600 k-points, 5 steps): 9 s on 16 vCPUs (AMD EPYC).", "r²SCAN single point with band energies (4 atoms, 320 k-points, bands at 284 k-points): 19 s on 4 vCPUs (Intel Xeon).", "Together these used 22 vCPU-minutes."]}}